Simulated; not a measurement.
{"formula": "HgNi2S3", "space_group": "P-3m1", "property": "plasma frequency and Fermi velocity", "method": {"name": "r²SCAN", "program": "The DFT code and BoltzTraP2 26.3.1", "known_error": "In our tests on 28 metals, its plasma frequencies missed the measured ones by 13% in the median and were mostly too high, most of all in the magnets Fe and FeSn, at 1.7 and 2.6 times the measured."}, "notes": ["BoltzTraP2 interpolated the bands from 968 irreducible k-points. The sums over the Fermi surface are at 300 K, without spin–orbit coupling. The plasma frequency is Drude's, unscreened. All electrons are taken to have one mean free path λ, which isn't calculated. Correlations that make electrons heavier are left out."], "values": {"plasma_frequency_eV": 2.4, "rms_fermi_velocity_1e5_m_per_s": 4.68, "resistivity_times_mean_free_path_1e-16_ohm_m2": 42.6, "lowest_plasma_frequency_eV": 2.16, "highest_plasma_frequency_eV": 2.51, "resistivity_times_mean_free_path_along_best_axis_1e-16_ohm_m2": 38.2, "resistivity_times_mean_free_path_along_worst_axis_1e-16_ohm_m2": 55.3}, "structure": {"cell": {"a": 6.679, "c": 5.266}, "sites": [["Hg", "2d", "1/3", "2/3", 0.3677], ["Ni", "1a", 0, 0, 0], ["Ni", "3e", 0.5, 0, 0], ["S", "6i", 0.1724, 0.8276, 0.7873]], "relaxed_in": "r²SCAN", "starting_structure": "a calculated one, made by putting other elements into a structure from the Materials Project or the Crystallography Open Database and relaxing it with the learned potential PET-OMat"}, "ground_state": {"method": "r²SCAN", "program": "dft", "energy_above_hull_meV_per_atom": 0, "magnetic_order": "none"}, "notes_on_the_results": {"notes": ["The plasma frequency is 2.51 eV in the ab plane and 2.16 along c, with a root mean square of 2.40. On their own k-mesh, these sums have 0.17 states per eV and atom at the Fermi level.", "The resistivity times λ is 38.2 × 10⁻¹⁶ Ω m² in the ab plane and 55.3 along c, with a harmonic mean of 42.6."]}, "run_times": {"this_property": ["r²SCAN single point with band energies (12 atoms, 243 k-points, bands at 53 k-points): 30 s on 4 vCPUs (Intel Xeon).", "r²SCAN single point with band energies, 6 runs (12 atoms, 243 k-points): from 8 s (bands at 346 k-points) to 60 s (bands at 968 k-points) on 16 vCPUs, summing to 2.6 min.", "BoltzTraP2, band interpolation and Boltzmann transport, 4 runs (12 atoms, 3 bands): from 3 s (53 irreducible k-points) to 6 s (968 irreducible k-points) on 4 vCPUs (AMD EPYC), summing to 16 s.", "Together these used 44 vCPU-minutes."]}}